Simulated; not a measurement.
{"formula": "BaAs", "space_group": "P-62m", "property": "electric field gradients and quadrupole couplings", "method": {"name": "r²SCAN+rVV10", "program": "dft", "known_error": "In our tests on 74 crystals, 83 quadrupole couplings of various elements lay typically 10% from the measured ones, and within 25% four times in five, though small ones can be far off."}, "notes": ["The gradients are for atoms at rest. Vzz is the tensor's principal value of largest size. A coupling is the size of eQVzz/h, for the isotope's tabulated quadrupole moment Q (Stone, IAEA, INDC(NDS)-0833, 2021). A site's number counts its element's sites in the structure's order."], "caution": "The crystal's structure or ground state is in some doubt; see the notes after the results.", "structure": {"cell": {"a": 8.707, "c": 6.535}, "sites": [["Ba", "3f", 0.3066, 0, 0], ["Ba", "3g", 0.6424, 0, 0.5], ["As", "2e", 0, 0, 0.3108], ["As", "4h", "1/3", "2/3", 0.1951]], "relaxed_in": "r²SCAN+rVV10", "starting_structure": "a calculated one, made by putting other elements into a structure from the Materials Project or the Crystallography Open Database and relaxing it with the learned potential PET-OMat"}, "values": {"sites": {"Ba1": {"Vzz_1e21_V_per_m2": -2.7, "asymmetry": 0.14, "isotope": "137Ba", "quadrupole_coupling_size_MHz": 15.4, "highest_NQR_line_MHz": 7.73}, "Ba2": {"Vzz_1e21_V_per_m2": -4.04, "asymmetry": 0.01, "isotope": "137Ba", "quadrupole_coupling_size_MHz": 23.1, "highest_NQR_line_MHz": 11.5}, "As1": {"Vzz_1e21_V_per_m2": 28.3, "asymmetry": 0.0, "Vzz_axis": "along c (towards a neighbouring As)", "isotope": "75As", "quadrupole_coupling_size_MHz": 213, "highest_NQR_line_MHz": 106}, "As2": {"Vzz_1e21_V_per_m2": 31.4, "asymmetry": 0.0, "Vzz_axis": "along c (towards a neighbouring As)", "isotope": "75As", "quadrupole_coupling_size_MHz": 236, "highest_NQR_line_MHz": 118}}}, "ground_state": {"method": "r²SCAN+rVV10", "program": "dft", "energy_above_hull_meV_per_atom": 1, "magnetic_order": "none"}, "notes_on_the_results": {"notes": ["By Löwdin's projections, As1's p orbital along the axis of Vzz holds 0.95 electrons, and the two across it 1.44 each on average; As2's p orbital along the axis of Vzz holds 0.93 electrons, and the two across it 1.44 each on average. These counts move charge from anions to cations, so they compare only between sites with like neighbours, and to about 0.03 electron. In our tests such counts followed large changes of a gradient, but not always those of about 10%.", "The remaining notes are on the crystal's structure and ground state.", "At its size, the gap in r²SCAN+rVV10 is typically 20 to 40% too narrow, by our tests, and can be under half the real one."]}, "run_times": {"this_property": ["r²SCAN+rVV10 single point with electric field gradients (12 atoms, 150 k-points): 35 s on 4 vCPUs (AMD EPYC).", "r²SCAN+rVV10 single point (12 atoms, 150 k-points): 42 s on 4 vCPUs (AMD EPYC).", "Together these used 5.1 vCPU-minutes."]}}